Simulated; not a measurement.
{"formula": "HfZrSbAs", "space_group": "P-3m1", "property": "optical response and colour of a metal", "method": {"name": "r²SCAN", "program": "dft", "known_error": "In our tests on 21 metals, its reflectance near 633 nm missed the measured one by 4 percentage points in the median, but by 19 to 28 in copper, TiN and AuAl₂, and in an earlier test by 38 in VN."}, "notes": ["The spectrum is that of independent particles, without local fields or spin–orbit coupling. The free electrons' damping isn't calculated, but taken as 0.1 eV. The transitions between bands are smeared by 0.1 eV, and their lifetimes, which would smooth peaks and dips, are left out.", "A reflectance is a flat surface's at normal incidence, and the colour is that of its mirror reflection in daylight. They and ε are means over polarisations. The film is free-standing and has that mean ε, and the sunlight is AM1.5G. The sphere is far smaller than the wavelength, and a value for a range is a mean over photon energy.", "The lowest plasmon is taken as the first energy at which ε₁ rises through zero with an ε₂ under 2, or under 5 if that zero is sharp. The strongest peak of energy loss can lie far higher. Over 8 eV ε₁ often grazes zero, so the plasmon can be many eV wide, and another zero could have counted. Its energy hasn't been tested against measurement."], "values": {"unscreened_plasma_energy_of_free_electrons_eV": 2.5, "least_unscreened_plasma_energy_over_polarisations_eV": 2.1, "polarisation_of_plasmon_and_onset": "across c", "lowest_plasmon_eV": 18.19, "interband_onset_eV": null, "reflectance_percent": {"450 nm": 46, "550 nm": 46, "633 nm": 46, "650 nm": 46}, "permittivity_at_633_nm": {"ε1": 4.3, "ε2": 16}, "interband_ε2": {"0.5 eV": 53, "0.75 eV": 40, "1 eV": 34, "1.25 eV": 28, "1.5 eV": 22, "2 eV": 16, "3 eV": 15, "5 eV": 9.2}, "colour_CIELAB": {"L*": 73, "a*": 0, "b*": 0, "C*": 0}, "sunlight_absorbed_by_an_opaque_piece_percent": 48, "daylight_through_a_10_nm_film_percent": 27, "width_of_hyperbolic_range_eV": 0.0, "absorption_of_a_small_sphere_in_water_um2_per_um3": {"400 to 700 nm": 13, "700 to 1350 nm": 5.9}, "mean_interband_ε2_from_800_to_2500_nm": 34}, "structure": {"cell": {"a": 3.918, "c": 13.261}, "sites": [["Hf", "2d", "1/3", "2/3", 0.1066], ["Zr", "2d", "1/3", "2/3", 0.3917], ["Sb", "2d", "1/3", "2/3", 0.753], ["As", "1a", 0, 0, 0], ["As", "1b", 0, 0, 0.5]], "relaxed_in": "r²SCAN", "starting_structure": "a calculated one from the Open Quantum Materials Database"}, "ground_state": {"method": "r²SCAN", "program": "dft", "energy_above_hull_meV_per_atom": 0, "magnetic_order": "none"}, "notes_on_the_results": {"notes": ["The free electrons' plasma energy is 2.50 eV (2.7 across c and 2.1 along c). The plasmon is given for light polarised across c, where the crystal conducts best. That polarisation's ε₁ first rises through zero at 0.64 eV, but with an ε₂ of 48 that is too damped to count as a plasmon. The lowest zero that is sharp, or has little loss, is the plasmon at 18.19 eV.", "For light polarised across c, the ε₂ of the transitions between bands is already over 1 at 0.3 eV, the lowest energy that is looked at, so no onset is given. A clear window, in which it stays under 1 just above the plasmon, is looked for only where the plasmon lies under 5 eV.", "At 633 nm, by axis, ε is 3.6 + 13i across c and 5.7 + 24i along c. Depending on the polarisation, it reflects 42% across c and 53% along c, a contrast of 11 points.", "The absorption of a small sphere of it in water has no strong, clear peak between 0.5 and 5 eV, but rises to 47 μm² per μm³ by 5 eV. The sphere's plasmon needs ε₁ near −3.5 and a small ε₂.", "From 2.32 eV to 3.27 eV, ε₁ is negative for one polarisation and positive for another, and that is the widest of several such stretches. But to count as hyperbolic it has to be larger in size than ε₂ in both, and no such range is 0.05 eV wide. Within that stretch it comes nearest at 2.64 eV, where ε is 7.6 + 11i across c and −6.0 + 17i along c."]}, "run_times": {"this_property": ["r²SCAN single point with independent-particle optics (8 atoms, 450 k-points, 141 bands, k·p interpolation between the k-points): 1.7 min on 4 vCPUs (AMD EPYC)."]}}